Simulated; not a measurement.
{"formula": "Ba2MgP2", "space_group": "Ibam", "property": "effective masses", "method": {"name": "r²SCAN+rVV10 without spin–orbit coupling or phonons, as the bare bands' conductivity masses, averaged over each edge's carriers at 300 K", "program": "The DFT code and BoltzTraP2 26.3.1", "known_error": "In our tests against HSE06 with spin–orbit coupling, r²SCAN's mean masses were 8% off for the electrons of 12 semiconductors and 13% off for the holes of nine, which were mostly too light."}, "notes": ["A carrier's mass is the harmonic mean over directions.", "The distance to the next band is the least at one k-point, among the states within 0.1 eV of the edge.", "Coordinates of k are in the reciprocal axes of the conventional cell."], "caution": "The crystal's structure or ground state is in some doubt; see the notes after the results.", "values": {"electron_mass_mₑ": 0.38, "electron_masses_by_direction_mₑ": {"along c": 0.21, "along b": 0.57, "along a": 0.75}, "electron_density_of_states_mass_mₑ": 0.43, "effective_density_of_conduction_states_at_300_K_per_cm3": 7.1e+18, "conduction_bottom_at": "zone-boundary point k = (0, 1, 0)", "distance_to_the_next_conduction_band_eV": 0.21, "hole_mass_mₑ": 0.47, "hole_masses_by_direction_mₑ": {"along c": 0.33, "along b": 0.41, "along a": 1.1}, "hole_density_of_states_mass_mₑ": 0.5, "effective_density_of_valence_states_at_300_K_per_cm3": 8.8e+18, "valence_top_at": "zone-boundary point k = (0, 1, 0)", "distance_to_the_next_valence_band_eV": 0.22}, "structure": {"cell": {"a": 7.023, "b": 13.08, "c": 6.462}, "sites": [["Ba", "8j", 0.1725, 0.3564, 0], ["Mg", "4a", 0, 0, 0.25], ["P", "8j", 0.2095, 0.1078, 0]], "relaxed_in": "r²SCAN+rVV10", "starting_structure": "a calculated one from the Alexandria database"}, "ground_state": {"method": "r²SCAN+rVV10", "program": "dft", "energy_above_hull_meV_per_atom": 0, "magnetic_order": "none"}, "notes_on_the_results": {"notes": ["The remaining notes are on the crystal's structure and ground state.", "At its size, the gap in r²SCAN+rVV10 is typically 20 to 40% too narrow, by our tests, and can be under half the real one."]}, "run_times": {"this_property": ["r²SCAN+rVV10 single point with band energies, 6 runs (10 atoms, 75 k-points): from 7 s (bands at 40 k-points) to 23 s (bands at 320 k-points) on 16 vCPUs, summing to 83 s.", "BoltzTraP2, band interpolation and Boltzmann transport (10 atoms, 5 bands, 572 irreducible k-points): 19 s on 4 vCPUs (AMD EPYC).", "Together these used 23 vCPU-minutes."]}}